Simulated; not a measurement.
{"formula": "LiH", "space_group": "Fm-3m", "property": "the electronic and static permittivities, Born charges and optical vibrations at Γ", "method": {"name": "the dielectric response, starting from the crystal as relaxed in r²SCAN+D4", "program": "our DFT code", "run_in": "r²SCAN+D4", "as_run": ["Our DFT code calculated the response to a field by perturbation theory in r²SCAN, and the vibrations at Γ from displacements in r²SCAN+D4, for the relaxed crystal."], "by_quantity": ["birefringence: r²SCAN, of the electrons alone, at long wavelengths; in size", "electronic permittivity: r²SCAN", "refractive index: r²SCAN, of the electrons alone, at long wavelengths"], "in_general": "Perturbation theory gives the electronic permittivity and, except in most magnets, the Born charges. Where it can't take the ground state's functional, another stands in. Harmonic vibrations give the ions' part. Against measurements, r²SCAN's electronic permittivity was typically 5% off (HSE06's 2%), at worst 31% high or 66% low, and the top frequency 3%. Across 120 crystals, r²SCAN's static permittivity was typically 4% off below 20, and 21% above. Our DFT code gives the electrons' response and force constants. A repeat uses VASP. Our own scripts take slopes where runs give only forces or Berry phases, impose symmetry and sum rules, find the modes, and apply Gonze and Lee's formulas."}, "notes": ["Our DFT code calculated the response to a field by perturbation theory in r²SCAN, and the vibrations at Γ from displacements in r²SCAN+D4, for the relaxed crystal."], "structure": {"cell": {"a": 3.986}, "sites": [["Li", "4a", 0, 0, 0], ["H", "4b", 0.5, 0.5, 0.5]], "relaxed_in": "r²SCAN+D4", "starting_structure": "a measured one, of the deuterated compound, from the Crystallography Open Database"}, "values": {"electronic_permittivity": "3.91 (in r²SCAN)", "static_permittivity": 13.4, "refractive_index": "1.977 (in r²SCAN)", "birefringence": "0 (in r²SCAN)", "lowest_optical_vibration_at_Γ_in_cm⁻¹": 609, "highest_vibration_at_Γ_without_the_longitudinal_shift_in_cm⁻¹": 609, "highest_vibration_at_Γ_with_the_longitudinal_shift_in_cm⁻¹": 1128}, "notes_on_the_results": {"notes": ["Electronic permittivity ε∞, with the ions held: 3.91. Well below the gap and above the vibrations, the mean gives a refractive index of 1.977.", "Born charges in e, as means over directions: Li +1.00, H −1.00.", "Static permittivity, with the ions free and the cell held: 13.4. The ions' part comes from the vibration at 609 cm⁻¹, whose kinetic energy is 87% H and 13% Li.", "Optical vibrations at Γ, without the longitudinal shift, in cm⁻¹: 609* (×3). Those marked * are infrared-active. With the field that a long polar wave brings, the highest frequency in any direction is 1128 cm⁻¹."]}, "run_times": {"this_calculation": ["Our DFT code, r²SCAN+D4 finite-difference Γ-point phonons with their ground state (2 atoms, 8×8×8 k-mesh): 3 s on 4 vCPUs (Intel Xeon).", "Our DFT code, r²SCAN DFPT permittivity and Born charges with their ground state (2 atoms, 8×8×8 k-mesh, 10×10×10 k-mesh for the field's response in a reduced basis): 5 s on 4 vCPUs (Intel Xeon).", "Together these used 32 vCPU-seconds."]}}